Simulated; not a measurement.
{"formula": "CuVS2", "space_group": "R3m", "property": "altermagnetism and spin splitting", "method": {"name": "r²SCAN", "program": "dft", "known_error": "Its classing of a given order agreed with a second analysis for all 137 antiferromagnets in our tests, so it is as sure as the calculated order and structure."}, "notes": ["These values belong to the calculated collinear order, which may well not be the real one, and another order would have others.", "The remaining notes are on the crystal's structure and ground state.", "r²SCAN can choose the wrong magnetic order, or give one to a crystal that really has none."], "caution": "The crystal's structure or ground state is in some doubt; see the notes after the results.", "values": {"is_altermagnet": false, "largest_spin_moment_within_a_sphere_μB": 1.18}, "structure": {"cell": {"a": 3.32, "c": 19.346}, "sites": [["Cu", "3a", 0, 0, 0], ["V", "3a", 0, 0, 0.1469], ["S", "3a", 0, 0, 0.7358], ["S", "3a", 0, 0, 0.887]], "relaxed_in": "r²SCAN", "starting_structure": "a calculated one from the Alexandria database"}, "ground_state": {"method": "r²SCAN", "program": "dft", "energy_above_hull_meV_per_atom": 104, "magnetic_order": "antiferromagnetic"}, "notes_on_the_results": {"notes": ["In the calculated order, spins are opposed in 2/3 of the V–V pairs at 3.32 Å. The real crystal's pattern can be another.", "It isn't an altermagnet, since a translation takes one spin's atoms to the other's, which makes the two spins' bands the same at every k-point. None of the orders that were searched is one.", "The remaining notes are on the crystal's structure and ground state.", "A non-collinear magnetic order, of which none was calculated, is likely to be lower.", "Without a U, the gap in r²SCAN of a compound with moments on an open d shell can be several times too narrow."]}}